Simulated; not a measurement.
{"formula": "C20H24N6NiO4", "space_group": "P-1", "property": "Bader charges", "method": {"name": "r²SCAN+rVV10, with Bader's analysis of the density", "program": "our DFT code", "known_error": "In our tests on over 100 crystals, our DFT code's and VASP's mean charges of an element differed by 0.01 e in the median, and by about 0.3 e at most, in perchlorates, where our DFT code's match a calculation with all the electrons."}, "notes": ["Sites are numbered by element in the order of the structure's list, and are given only where an element's atoms differ by 0.05 e or more.", "A Bader charge is not an oxidation state: in a salt it's usually smaller, and in an alloy it also counts how the atoms share the space.", "Our own script averages the atoms' charges, and gives any maximum of the density on a bond between two like atoms of a non-metal or metalloid to those atoms."], "caution": "The crystal's structure or ground state is in some doubt; see the notes after the results.", "values": {"mean_charges_e": {"N": -0.85, "H": 0.13, "Ni": 0.94, "C": 0.19, "O": -0.7}, "charges_of_unlike_sites_e": {"N1": -0.57, "N2": -0.71, "N3": -1.28, "H1": 0.05, "H2": 0.15, "H3": 0.64, "H4": 0.02, "H5": 0.03, "H6": 0.06, "H7": 0.46, "H8": 0.04, "H9": 0.05, "H10": 0.06, "H11": 0.02, "H12": 0.03, "C1": 0.55, "C2": -0.01, "C3": 1.18, "C4": 0.0, "C5": -0.03, "C6": 0.33, "C7": -0.06, "C8": -0.02, "C9": -0.05, "C10": 0.0, "O1": -0.64, "O2": -0.77}, "mean_basin_volumes_Å3": {"N": 11.4, "H": 5.9, "Ni": 13.4, "C": 9.7, "O": 16.3}}, "structure": {"cell": {"a": 8.015, "b": 8.301, "c": 7.976, "alpha": 112.61, "beta": 92.4, "gamma": 92.28}, "sites": [["N", "2i", 0.0189, 0.7864, 0.0287], ["N", "2i", 0.128, 0.8969, 0.8042], ["N", "2i", 0.2728, 0.6473, 0.6485], ["H", "2i", 0.0676, 0.3233, 0.5612], ["H", "2i", 0.1194, 0.5426, 0.9013], ["H", "2i", 0.1416, 0.0901, 0.7384], ["H", "2i", 0.1667, 0.1384, 0.4195], ["H", "2i", 0.1681, 0.3309, 0.3725], ["H", "2i", 0.2478, 0.478, 0.1071], ["H", "2i", 0.3164, 0.711, 0.5714], ["H", "2i", 0.3101, 0.188, 0.0468], ["H", "2i", 0.3176, 0.7976, 0.2558], ["H", "2i", 0.4132, 0.0929, 0.5615], ["H", "2i", 0.4363, 0.1511, 0.2154], ["H", "2i", 0.5245, 0.1558, 0.0191], ["Ni", "1a", 0, 0, 0], ["C", "2i", 0.1068, 0.6745, 0.9083], ["C", "2i", 0.1766, 0.281, 0.4807], ["C", "2i", 0.1749, 0.7413, 0.7811], ["C", "2i", 0.3367, 0.3467, 0.5949], ["C", "2i", 0.3634, 0.5277, 0.1903], ["C", "2i", 0.3807, 0.5255, 0.678], ["C", "2i", 0.4035, 0.7065, 0.2729], ["C", "2i", 0.4328, 0.2159, 0.1191], ["C", "2i", 0.4472, 0.2318, 0.622], ["C", "2i", 0.4717, 0.4089, 0.212], ["O", "2i", 0.0538, 0.2527, 0.849], ["O", "2i", 0.1887, 0.9684, 0.6882]], "relaxed_in": "r²SCAN+rVV10", "starting_structure": "a measured one from the Crystallography Open Database"}, "ground_state": {"method": "r²SCAN+rVV10", "program": "our DFT code", "energy_above_hull_meV_per_atom": 278, "magnetic_order": "none"}, "notes_on_the_results": {"notes": ["The remaining notes are on the crystal's structure and ground state.", "Its volume ends 7% smaller and its cell's c ends 7% shorter than in the measured structure from which it began. The calculation leaves out thermal and zero-point expansion.", "In our tests on crystals of molecules, so narrow a gap in r²SCAN+rVV10 was typically 40 to 50% narrower than HSE06's."]}, "run_times": {"this_property": ["Our DFT code, r²SCAN+rVV10 single point with Bader charges (55 atoms, 96 k-points): 39 s on 16 vCPUs (AMD EPYC)."]}}